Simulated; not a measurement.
{"formula": "PaNpO4", "space_group": "R-3m", "property": "relaxed structure and formation energy", "method": {"name": "r²SCAN", "program": "dft", "known_error": "On compounds of Pa to Cm in our tests, with or without rVV10, it missed over 50 measured formation enthalpies by 0.07 to 0.08 eV per atom and 147 volumes by 2.2% on average."}, "notes": ["One compound that might be among its lowest competing phases, Pa₄NpO₁₀ (structure by analogy, space group C2/m, with 30 atoms in its primitive cell), went uncalculated, so the energy above the hull may be too low.", "A learned potential took the relaxation's first steps, and DFT finished it. No distortion of lower symmetry was looked for, except any that an order of spins or orbitals brings, so the crystal may be unstable against one.", "The values with spin–orbit coupling rest on a further run, with no atom moved and the spins started along c. All the others leave it out. With Pa to Cm we haven't tested the coupling's effect on the formation energy against measurement, and it can differ much between functionals and between programs.", "The hull is built from a list of measured and predicted phases of these elements, in the same method. Most of those were relaxed by a learned potential and then loosely by DFT, which in a few left the potential's cell as it was.", "In our tests the cohesive energies of Th to Cm missed by up to 1 eV per atom.", "A label such as O1 counts that element's sites, in the structure's order.", "The formation energy is relative to tetragonal Pa, α-Np and O₂ molecules.", "Few compounds of Pa have been made, so a missing competing phase is likelier than usual.", "A partly filled 5f shell has several states in r²SCAN, and a calculation can end in one that is up to 0.1 eV per atom above the lowest, with another gap and another ranking of the magnetic orders.", "The moments on neptunium are the spins alone, without the orbital moment, which opposes the spin and is usually as large or larger. The real moments on neptunium, and their order, may be quite different, or they may vanish.", "Protactinium and neptunium have no stable isotopes, so this crystal is radioactive.", "Its two gaps alone don't show whether spin–orbit coupling has inverted the bands.", "With spin–orbit coupling a gap in r²SCAN is usually too narrow, unless the bands are inverted, so it needn't be nearer the real one than the gap without.", "r²SCAN can choose the wrong magnetic order, or give one to a crystal that really has none."], "caution": "Some of these results are doubtful; see the notes after them.", "structure": {"cell": {"a": 3.896, "c": 18.763}, "sites": [["Pa", "3a", 0, 0, 0], ["Np", "3b", 0, 0, 0.5], ["O", "6c", 0, 0, 0.1174], ["O", "6c", 0, 0, 0.3683]], "relaxed_in": "r²SCAN", "before_relaxation": {"source": "a calculated one from the Alexandria database", "space_group": "R-3m", "cell": {"a": 3.86, "c": 18.856}, "sites": [["Pa", "3a", 0, 0, 0], ["Np", "3b", 0, 0, 0.5], ["O", "6c", 0, 0, 0.1207], ["O", "6c", 0, 0, 0.3707]]}}, "values": {"formation_energy_eV_per_atom": -3.867, "energy_above_hull_meV_per_atom": 0, "cohesive_energy_eV_per_atom": 7.55, "band_gap_eV": 0.25, "gap_is_direct": true, "least_direct_gap_eV": 0.25, "density_g_per_cm3": 10.75, "volume_Å3_per_atom": 13.7, "magnetic_order": "antiferromagnetic", "kind_of_order_is_decided_in_this_method": false, "net_moment_μB_per_formula_unit": 0.0, "formation_energy_with_spin_orbit_eV_per_atom": -3.85, "band_gap_with_spin_orbit_eV": 0.09, "dimensions_of_bonding": 3, "is_polar": false, "nearest_neighbours_Å": {"Pa–O": 2.2, "Np–O": 2.43}, "neighbours": {"Pa": "8 O (2 at 2.20 and 6 at 2.34 Å) [PaO₈ cube]", "Np": "8 O (6 at 2.43 and 2 at 2.47 Å) [NpO₈ cube]", "O1": "1 Pa at 2.20 Å and 3 Np at 2.43 Å", "O2": "3 Pa at 2.34 Å and 1 Np at 2.47 Å"}, "shortest_distances_of_other_pairs_Å": {"Pa–Np": 3.85, "Pa–Pa": 3.9, "Np–Np": 3.9}, "lowest_mixture_of_other_formulas": [{"formula": "PaNp3O8", "space_group": "Cmmm", "share_of_atoms": 0.571, "formation_energy_eV_per_atom": -3.8, "structure_is_by_analogy": true}, {"formula": "Pa5NpO12", "space_group": "C2/m", "share_of_atoms": 0.429, "formation_energy_eV_per_atom": -3.856, "structure_is_by_analogy": true}], "energy_above_that_mixture_meV_per_atom": -43}, "notes_on_the_results": {"notes": ["Through its 8 O, Pa shares edges with 6 Pa and 6 Np. Through its 8 O, Np shares edges with 6 Pa and 6 Np.", "Another structure of this formula, one built by analogy with a form of PaPuO₄, in space group I4_1/amd, lies 12 meV per atom above the crystal.", "The magnetic order is undecided, since the states that were compared may fill their orbitals differently.", "In its magnetic order, a distortion shifts atoms by up to 0.01 Å, which is averaged out in the structure that is given.", "Its gap is called direct or indirect in the zone of the magnetic cell, which is 4 times as large as the crystal's primitive cell and folds its bands. r²SCAN puts the filled 5f levels of neptunium too high and the empty ones too low, so the real gap may be much wider than r²SCAN's, as it was by 1.5 to 2 eV in our tests of three dioxides.", "A run with spin–orbit coupling can settle in several states, so it was started both afresh and from the saved density of a run without the coupling. The start from the density gives the values with the coupling, since it ended 116 meV per Np atom below the fresh start, which had no gap, or one under 0.05 eV. These starts can't rule out a still lower state. Each run that read the density was on the DFT code, and its time includes a repeat of the run that saved it."]}, "run_times": {"relaxation_and_ground_state": ["The learned potential PET-OMat, first guess at the structure, which DFT may not use (6 atoms): 13 s on 4 vCPUs (Intel Xeon).", "r²SCAN single point, 10 runs (spin-polarised): from 17 s to 2.4 min (both of those: 6 atoms, 196 k-points, light settings) on 4 vCPUs (Intel Xeon), summing to 11 min.", "r²SCAN single point, 10 runs (spin-polarised): from 16 s (24 atoms, 64 k-points, light settings) to 3.6 min (24 atoms, 288 k-points) on 16 vCPUs, summing to 10 min.", "r²SCAN relaxation, 9 runs (spin-polarised): from 84 s (12 atoms, 240 k-points, 7 steps) to 9.8 min (24 atoms, 288 k-points, 7 steps) on 16 vCPUs, summing to 30 min.", "r²SCAN relaxation, with its SCF unconverged (12 atoms, 256 k-points, spin-polarised): 45 s on 16 vCPUs (AMD EPYC).", "r²SCAN single point with band energies, 3 runs (24 atoms, spin-polarised): from 27 s (48 k-points, bands at 10 k-points) to 2.0 min (128 k-points, bands at 10 k-points) on 16 vCPUs, summing to 3.5 min.", "r²SCAN+SOC single point with band energies, 3 runs (24 atoms, 48 k-points): from 4.2 min (bands at 10 k-points) to 32 min (with a search for the band edges over many further k-points) on 16 vCPUs, summing to 48 min.", "Together these used 26 vCPU-hours."]}}